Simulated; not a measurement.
{"formula": "Ca2Mg3Pt2Ga", "space_group": "Cm", "property": "orbital make-up of the electronic states", "method": {"name": "r²SCAN, with Löwdin's projections of the states", "program": "our DFT code", "known_error": "In our tests on 61 crystals, our DFT code and VASP agreed within 0.05 eV on a centre and 1 point on a share nine times in ten, but another choice of orbitals often changes a share by 10 to 60% of itself, and typically moves a centre by 0.1 eV, or by 0.3 for an early metal's d and 0.7 for a metal's p."}, "notes": ["Our DFT code projects the states on free atoms' orbitals, made orthogonal by Löwdin's method, and our own script averages over energy, so counts and shares are approximate.", "A shell's centre is the mean energy of the middle 80% of its filled states, over all its element's atoms, and its marks are the means around their 10% and 90% points. Its count includes its share of the bonds, so a formally empty shell has one too.", "Energies are from the Fermi level, and states are counted down to −12 eV, or −17 for Ga 4s and Ga 4p. A shell may have gaps between its marks, so its centre is a mean and needn't be a level. Weight in a distant band can pull a mark far out, and the centre too.", "Densities of states are of both spins, and are converged to about 5%, except beside narrow peaks and in dips. Those at the Fermi level are averaged over about 0.1 eV, so beside a steep edge they take in its tail.", "The empty d shell of Ca is projected on for the shares, and not for the counts.", "The d shell of Ca is wide enough to take in part of the neighbours' states, so its weight at the Fermi level can be too high.", "These states are calculated without spin–orbit coupling, which would split Pt 5d."], "caution": "Some of these results are doubtful; see the notes after them.", "values": {"filled_shells": {"Pt 5d": {"electrons_per_atom": 9.4, "centre_eV": -3.36, "lower_mark_eV": -4.1, "upper_mark_eV": -2.4}, "Ga 4s": {"electrons_per_atom": 1.6, "centre_eV": -6.24, "lower_mark_eV": -8.2, "upper_mark_eV": -1.6}, "Ga 4p": {"electrons_per_atom": 2.9, "centre_eV": -2.59, "lower_mark_eV": -5.2, "upper_mark_eV": -0.3}}, "states_at_the_fermi_level_per_eV_per_atom": 0.5, "mean_states_per_eV_per_atom_in_ranges_from_the_fermi_level": {"−1.5 to 0 eV": 0.4, "−0.3 to 0 eV": 0.54, "0 to 0.3 eV": 0.43, "0 to 1.5 eV": 0.44}, "shares_at_the_fermi_level_percent": {"Ca 3d": 24, "Ga 4p": 21, "Pt 5d": 9, "Ga 4s": 1, "the rest": 44}, "states_at_the_fermi_level_per_eV_per_atom_of_its_element": {"Ca 3d": 0.48, "Pt 5d": 0.19, "Ga 4s": 0.054, "Ga 4p": 0.84}}, "structure": {"cell": {"a": 10.462, "b": 4.212, "c": 7.891, "beta": 90.87}, "sites": [["Ca", "2a", 0, 0, 0], ["Ca", "2a", 0.1186, 0, 0.5258], ["Mg", "2a", 0.3989, 0, 0.3151], ["Mg", "2a", 0.4024, 0, 0.7027], ["Mg", "2a", 0.7179, 0, 0.1989], ["Pt", "2a", 0.2803, 0, 0.9964], ["Pt", "2a", 0.8299, 0, 0.5176], ["Ga", "2a", 0.7169, 0, 0.8163]], "relaxed_in": "r²SCAN", "starting_structure": "a calculated one from the Open Quantum Materials Database"}, "ground_state": {"method": "r²SCAN", "program": "our DFT code", "energy_above_hull_meV_per_atom": 32, "magnetic_order": "none"}, "notes_on_the_results": {"notes": ["Within 1.5 eV of the Fermi level the density of states, per eV and atom and averaged over about 0.1 eV, is highest (0.57) at −0.10 eV. Within 1.5 eV of the Fermi level it is lowest (0.32) at the upper end of that range.", "The rest of the states lies in shells that aren't named, such as most elements' outer s, or in no orbital, as between the atoms. At the Fermi level it is so large that the named shells are a poor description. Most metals' empty p shells aren't projected on, so their neighbours' counts and shares take in part of that weight."]}, "run_times": {"this_property": ["Our DFT code, r²SCAN single point with density of states, 2 runs (8 atoms, 405 k-points, 2,601-point k-mesh for the density of states): 77 s each on 16 vCPUs (AMD EPYC).", "Of these, the runs added for the analysis of the shells (methods run: r²SCAN) used 21 vCPU-minutes.", "Of these, the runs added for the analysis of the Fermi level (methods run: r²SCAN) used 21 vCPU-minutes.", "A calculation may also rest on runs that weren't added for it."]}}